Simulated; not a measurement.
{"material": "amorphous SiO₂/largely crystalline HfO₂ with an oxide layer of Mo, at 10.9×10¹⁴ cations/cm²", "family": "thinner and thicker dipole layers between amorphous silica and largely crystalline hafnia", "design": {"dopant": "Mo", "codopant": null, "share": 50, "cations": 12}, "added_cations_1e14_per_cm2": {"Mo": 10.88}, "method": "Learned potentials made this structure. NEP89 quenched the two films, and PET-MAD relaxed them, and then, with every mass set to 25 u, melted the middle of the stack at 5000 K, held it at 3200 K for 4.5 ps, cooled it to 1400 K in 9 ps and then to 100 K, and relaxed it. r²SCAN at 500 eV (PAW, Γ point, dipole correction) then relaxed it for up to 12 steps, towards 0.12 eV/Å. Atoms tagged 0 stayed where the potentials put them, and those tagged 2 moved as one body. The undoped stacks' and crystalline oxides' values were calculated beforehand in the DFT code, with the same PAW files. A threshold shift is the vacuum step of a blank, which is the same stack with a layer of HfO₂, less this stack's. The blank's layer has as many cations as this one. What HSE06 adds to the blank is taken from a blank with eight. No cell was tested for whether bonds still join the silica to the hafnia.", "check_against_measurements": "At this dose the method failed its check. With La, Al and Y, mean shifts from the blank were 0.37 V off, where predicting no shift gives 0.29, though the three came out in the measured order. From the stack with no layer, which wasn't the check's zero, they were 0.20 V off. The measured values were interpolated or scaled from other doses, and the other elements and quantities are unchecked at this one. No measured shift was compared for Mo.", "limits": "There is no silicon channel, gate metal or fixed charge, and the layer was put at the interface by hand. The potentials have no explicit long-range electrostatics. PET-MAD's energies favour large dipoles more than r²SCAN's do, so it probably exaggerates differences between layers. The slab's free faces can set its gap. The melt's height is fixed by an assumed volume for each oxide, which the added thickness mostly repeats.", "note": "This is one small glass. Its step scatters from glass to glass by 0.6 to 1.2 V, depending on the layer, so only the mean of many is a prediction. A state's shares are as the DFT code divides it among the atoms, and another division would give other shares.", "zero_of_the_shifts": "The blank only adds HfO₂ to HfO₂, which should shift nothing, yet its vacuum step lies 0.41 ± 0.05 V from that of the stack with no layer, for an unknown cause. So the zero of these shifts is unsure by about that much, and those from the blank were mostly more negative than the measured ones.", "threshold_shift_of_all_cells_V": {"mean": -0.455, "standard_error": 0.092, "cells": 126, "mean_from_the_stack_with_no_layer": -0.041}, "r2SCAN": {"vacuum_step_hafnia_less_silica_eV": -2.184, "slab_gap_eV": 2.062, "highest_filled_state_shares": {"O": 0.97, "Si": 0.01, "Hf": 0.0, "Mo": 0.02}, "lowest_empty_state_shares": {"O": 0.39, "Si": 0.0, "Hf": 0.05, "Mo": 0.57}, "threshold_shift_V": 0.775, "largest_force_left_eV_per_angstrom": 0.201, "dopants": {"Mo": {"effective_coordination_number": 3.95, "oxygen_bond_angstrom": 1.787, "share_of_its_oxygens_on_Si": 0.16, "share_of_its_oxygens_on_Hf": 0.43}}, "Si_O_Si_bridges": 44, "oxygens_on_one_Si": 8, "O_O_bonds": 0}, "structure_from_the_learned_potentials": {"cell_angstrom": [10.5, 10.5, 33.0], "elements": "O O Si O O O O O O O Si O O O Si Si O O Si Si O O Si Si O O Si O Si Si O Si Si Si Si Si O Si Si O Si O Si O O O O O Si O O O O O O Si O O O O O O O Si O O Si O O O O O Hf O O Hf O O O O O Hf Hf Hf O Hf O O O O Hf O O O Hf O O Hf Hf O O O O O O O Hf O O O Hf Hf Hf O O O O O O O O Hf O O O Hf Hf Hf O Hf O Hf O O Hf O O O O Hf Hf Hf O O Mo O O O O O O Mo O O O Mo O Mo O Mo O Mo O O Mo O O Mo O O Mo O O O O Mo O Mo O O Mo O O O O O O O O O O O", "tags": "010111010010110100001001011111000111000000000101000011110111110111111000211212212211112222212211112211211212211121122121221121121222211211221221111111111111111111111111111111111111111111111111", "positions_angstrom": [[8.918, 8.432, 8.378], [5.352, 8.488, 11.64], [9.775, 1.052, 7.145], [7.875, 10.074, 10.151], [1.503, 6.703, 10.776], [5.575, 0.51, 10.963], [4.837, 8.443, 7.976], [10.019, 8.55, 10.565], [6.283, 1.078, 8.592], [0.777, 1.049, 6.557], [6.141, 7.176, 11.148], [5.702, 6.305, 5.548], [0.7, 0.572, 11.232], [5.109, 6.627, 9.992], [7.134, 6.383, 6.42], [0.518, 10.309, 12.639], [3.78, 4.45, 5.293], [2.109, 9.531, 5.433], [1.842, 8.138, 6.274], [5.511, 2.351, 7.947], [1.956, 6.368, 17.034], [2.535, 3.349, 7.247], [4.111, 5.93, 5.944], [8.661, 3.355, 10.378], [6.579, 3.515, 7.724], [1.208, 8.849, 12.421], [0.417, 1.527, 9.972], [3.898, 10.249, 12.732], [0.486, 7.719, 11.529], [8.564, 8.642, 9.906], [4.159, 5.885, 7.568], [8.142, 3.76, 7.446], [2.794, 3.078, 8.816], [10.266, 5.461, 13.186], [1.972, 5.173, 11.16], [7.461, 4.886, 12.737], [8.94, 2.442, 6.845], [2.239, 0.499, 6.131], [9.228, 8.556, 6.788], [8.087, 7.658, 6.018], [5.133, 6.892, 8.411], [8.111, 5.044, 6.421], [3.501, 2.99, 5.982], [4.367, 2.756, 9.016], [4.866, 2.257, 6.472], [9.407, 10.321, 13.011], [2.849, 6.98, 5.625], [7.373, 8.444, 13.618], [3.508, 9.333, 8.306], [3.264, 0.193, 7.412], [6.653, 6.576, 7.963], [2.259, 8.384, 7.843], [8.782, 5.011, 13.701], [10.019, 6.9, 12.526], [0.747, 4.648, 12.16], [4.528, 9.829, 11.28], [0.204, 7.961, 6.331], [2.28, 4.315, 9.797], [7.634, 2.128, 10.566], [6.474, 6.161, 12.368], [7.564, 7.528, 10.473], [10.158, 2.803, 10.595], [8.663, 4.085, 8.957], [6.864, 0.814, 10.075], [3.577, 9.642, 9.931], [8.254, 4.512, 11.381], [4.706, 0.339, 14.029], [1.844, 1.856, 9.299], [3.887, 1.474, 14.825], [9.102, 10.183, 6.536], [2.8, 1.732, 5.2], [9.939, 0.973, 8.765], [10.34, 8.014, 27.373], [6.57, 2.247, 21.975], [1.5, 2.58, 23.669], [6.839, 2.766, 27.376], [1.458, 5.102, 24.07], [1.592, 4.059, 27.748], [3.34, 1.291, 25.986], [4.255, 0.281, 23.854], [10.338, 9.265, 25.79], [3.34, 2.764, 27.374], [6.797, 3.738, 23.711], [10.469, 9.089, 23.624], [10.27, 0.109, 22.177], [8.778, 6.346, 22.454], [8.59, 1.62, 27.8], [3.34, 6.542, 25.988], [6.841, 6.541, 25.988], [8.588, 9.309, 27.748], [8.59, 5.428, 26.275], [8.605, 2.531, 23.646], [10.34, 6.543, 25.984], [1.588, 1.618, 27.798], [3.551, 9.018, 20.183], [5.404, 5.315, 24.094], [8.743, 10.281, 24.151], [10.357, 3.606, 23.775], [3.34, 8.015, 27.375], [5.089, 1.618, 27.799], [1.54, 10.289, 24.244], [3.769, 5.61, 19.04], [10.339, 1.292, 25.987], [3.455, 5.098, 22.395], [3.287, 7.574, 21.953], [5.09, 6.868, 27.8], [5.006, 6.538, 22.489], [6.839, 9.264, 25.791], [10.339, 4.016, 25.793], [10.489, 10.357, 19.582], [7.059, 8.839, 23.751], [8.362, 0.91, 22.409], [6.841, 8.014, 27.375], [10.066, 4.635, 22.015], [8.542, 5.097, 24.111], [5.085, 4.059, 27.748], [8.586, 4.061, 27.75], [5.371, 7.764, 20.504], [6.84, 1.292, 25.988], [2.199, 9.708, 21.769], [8.592, 6.868, 27.8], [5.09, 0.178, 26.275], [8.804, 7.793, 23.936], [5.091, 2.703, 23.996], [3.339, 4.015, 25.79], [3.218, 3.567, 23.669], [0.009, 3.845, 20.038], [1.588, 0.179, 26.273], [10.463, 7.412, 22.114], [5.089, 5.429, 26.276], [5.089, 9.309, 27.748], [8.588, 0.18, 26.275], [6.839, 4.014, 25.792], [4.872, 10.397, 21.174], [3.067, 9.068, 23.614], [1.588, 9.309, 27.746], [6.579, 0.268, 23.296], [4.087, 8.947, 18.13], [3.34, 9.263, 25.791], [10.34, 2.765, 27.376], [1.661, 6.308, 22.43], [1.589, 5.429, 26.276], [1.588, 6.868, 27.8], [8.749, 2.256, 20.78], [9.422, 2.423, 16.97], [5.494, 4.064, 10.869], [6.404, 3.83, 13.344], [0.607, 5.614, 14.584], [1.033, 2.286, 20.824], [3.32, 5.245, 12.044], [2.39, 8.858, 15.61], [1.126, 0.471, 20.647], [9.5, 4.151, 16.399], [8.567, 4.458, 19.523], [7.812, 2.035, 17.26], [0.374, 5.498, 16.399], [6.948, 4.758, 21.83], [7.173, 8.27, 20.3], [7.754, 9.504, 21.543], [1.07, 10.433, 15.821], [0.694, 4.832, 18.34], [3.409, 3.14, 15.651], [1.617, 7.739, 23.959], [6.114, 3.107, 19.417], [4.979, 1.153, 22.442], [9.782, 6.712, 16.717], [7.245, 8.988, 18.792], [4.707, 3.957, 12.362], [4.006, 4.275, 14.468], [6.274, 0.644, 13.644], [3.994, 8.617, 16.344], [3.934, 2.456, 12.278], [3.672, 2.271, 21.997], [1.729, 3.62, 16.014], [5.021, 8.158, 23.749], [7.788, 10.038, 13.956], [8.052, 10.066, 15.612], [7.365, 3.496, 20.445], [4.308, 3.358, 17.06], [1.264, 0.375, 13.956], [2.171, 6.094, 18.884], [4.971, 9.665, 15.192], [2.059, 0.768, 16.928], [10.136, 1.342, 15.738], [0.044, 9.346, 16.601], [6.927, 7.215, 22.461], [4.493, 7.044, 16.081], [2.626, 0.243, 19.637], [2.046, 7.774, 19.499], [10.292, 2.416, 18.506], [1.451, 5.349, 20.525], [8.344, 6.941, 20.359]]}, "structure_after_r2SCAN": {"cell_angstrom": [10.5, 10.5, 33.0], "elements": "O O Si O O O O O O O Si O O O Si Si O O Si Si O O Si Si O O Si O Si Si O Si Si Si Si Si O Si Si O Si O Si O O O O O Si O O O O O O Si O O O O O O O Si O O Si O O O O O Hf O O Hf O O O O O Hf Hf Hf O Hf O O O O Hf O O O Hf O O Hf Hf O O O O O O O Hf O O O Hf Hf Hf O O O O O O O O Hf O O O Hf Hf Hf O Hf O Hf O O Hf O O O O Hf Hf Hf O O Mo O O O O O O Mo O O O Mo O Mo O Mo O Mo O O Mo O O Mo O O Mo O O O O Mo O Mo O O Mo O O O O O O O O O O O", "tags": "010111010010110100001001011111000111000000000101000011110111110111111000211212212211112222212211112211211212211121122121221121121222211211221221111111111111111111111111111111111111111111111111", "positions_angstrom": [[8.918, 8.432, 8.378], [5.41, 8.499, 11.637], [9.775, 1.052, 7.145], [7.881, 10.071, 10.159], [1.516, 6.692, 10.756], [5.587, 0.52, 10.964], [4.837, 8.443, 7.976], [10.045, 8.57, 10.554], [6.283, 1.078, 8.592], [0.777, 1.049, 6.557], [6.166, 7.172, 11.133], [5.702, 6.305, 5.548], [0.714, 0.585, 11.245], [5.119, 6.629, 9.995], [7.134, 6.383, 6.42], [0.563, 10.281, 12.629], [3.78, 4.45, 5.293], [2.109, 9.531, 5.433], [1.842, 8.138, 6.274], [5.511, 2.351, 7.947], [2.312, 5.881, 17.118], [2.535, 3.349, 7.247], [4.111, 5.93, 5.944], [8.672, 3.352, 10.374], [6.579, 3.515, 7.724], [1.27, 8.836, 12.39], [0.423, 1.526, 9.967], [3.956, 10.227, 12.744], [0.512, 7.721, 11.501], [8.58, 8.646, 9.904], [4.159, 5.885, 7.568], [8.142, 3.76, 7.446], [2.794, 3.078, 8.816], [10.275, 5.493, 13.186], [1.985, 5.171, 11.164], [7.476, 4.887, 12.732], [8.94, 2.442, 6.845], [2.239, 0.499, 6.131], [9.228, 8.556, 6.788], [8.087, 7.658, 6.018], [5.133, 6.892, 8.411], [8.111, 5.044, 6.421], [3.501, 2.99, 5.982], [4.367, 2.756, 9.016], [4.866, 2.257, 6.472], [9.459, 10.241, 13.004], [2.849, 6.98, 5.625], [7.487, 8.303, 13.694], [3.508, 9.333, 8.306], [3.264, 0.193, 7.412], [6.653, 6.576, 7.963], [2.259, 8.384, 7.843], [8.798, 5.028, 13.699], [10.035, 6.922, 12.507], [0.773, 4.664, 12.194], [4.559, 9.824, 11.271], [0.204, 7.961, 6.331], [2.287, 4.31, 9.809], [7.648, 2.125, 10.567], [6.478, 6.15, 12.356], [7.6, 7.516, 10.482], [10.173, 2.808, 10.594], [8.663, 4.085, 8.957], [6.875, 0.817, 10.07], [3.59, 9.63, 9.939], [8.276, 4.507, 11.387], [4.817, 0.286, 14.015], [1.852, 1.852, 9.3], [4.065, 1.472, 14.781], [9.102, 10.183, 6.536], [2.8, 1.732, 5.2], [9.939, 0.973, 8.765], [10.145, 7.909, 27.378], [6.366, 2.146, 21.984], [1.282, 2.489, 23.631], [6.644, 2.661, 27.381], [1.251, 5.002, 24.075], [1.397, 3.954, 27.753], [3.144, 1.186, 25.991], [4.022, 0.211, 23.835], [10.143, 9.16, 25.795], [3.144, 2.66, 27.379], [6.585, 3.644, 23.722], [10.277, 8.983, 23.633], [10.06, 0.004, 22.19], [8.599, 6.256, 22.454], [8.395, 1.515, 27.805], [3.144, 6.437, 25.993], [6.646, 6.436, 25.993], [8.393, 9.204, 27.753], [8.395, 5.324, 26.28], [8.4, 2.436, 23.682], [10.145, 6.438, 25.989], [1.393, 1.513, 27.803], [3.372, 8.913, 20.162], [5.227, 5.232, 24.106], [8.544, 10.188, 24.16], [10.143, 3.527, 23.77], [3.145, 7.91, 27.38], [4.894, 1.514, 27.804], [1.345, 10.19, 24.246], [3.757, 5.155, 19.435], [10.144, 1.187, 25.992], [3.272, 5.011, 22.444], [3.108, 7.484, 21.968], [4.895, 6.764, 27.805], [4.83, 6.445, 22.48], [6.644, 9.159, 25.796], [10.144, 3.911, 25.798], [10.111, 10.219, 19.64], [6.858, 8.743, 23.749], [8.149, 0.82, 22.439], [6.646, 7.909, 27.38], [9.825, 4.516, 22.006], [8.349, 5.008, 24.121], [4.89, 3.954, 27.753], [8.391, 3.956, 27.755], [5.199, 7.651, 20.508], [6.645, 1.187, 25.993], [1.997, 9.605, 21.736], [8.397, 6.763, 27.805], [4.894, 0.073, 26.28], [8.612, 7.704, 23.943], [4.886, 2.611, 24.013], [3.144, 3.91, 25.795], [3.009, 3.458, 23.674], [-0.186, 3.727, 20.002], [1.393, 0.074, 26.278], [10.287, 7.319, 22.127], [4.894, 5.324, 26.28], [4.894, 9.204, 27.753], [8.393, 0.075, 26.28], [6.644, 3.909, 25.797], [4.661, 10.337, 21.151], [2.88, 8.985, 23.602], [1.392, 9.204, 27.751], [6.359, 0.179, 23.327], [4.131, 9.038, 18.194], [3.145, 9.158, 25.796], [10.145, 2.66, 27.381], [1.496, 6.219, 22.439], [1.394, 5.324, 26.28], [1.393, 6.764, 27.805], [8.564, 2.194, 20.841], [9.21, 2.518, 16.756], [5.514, 4.064, 10.854], [6.421, 3.823, 13.324], [0.592, 5.721, 14.598], [0.814, 2.128, 20.693], [3.339, 5.251, 12.052], [2.369, 9.008, 15.791], [0.842, 0.307, 20.608], [9.525, 4.276, 16.344], [8.374, 4.408, 19.53], [7.555, 2.229, 16.633], [0.591, 5.366, 16.387], [6.705, 4.658, 21.833], [6.995, 8.174, 20.316], [7.54, 9.422, 21.568], [1.149, 10.672, 15.879], [0.765, 4.518, 18.359], [3.414, 3.068, 15.626], [1.44, 7.648, 23.965], [6.01, 2.937, 19.389], [4.774, 1.074, 22.433], [10.344, 6.743, 16.984], [7.089, 8.894, 18.812], [4.717, 3.955, 12.34], [4.059, 4.2, 14.471], [6.395, 0.52, 13.635], [4.008, 8.69, 16.418], [3.91, 2.476, 12.234], [3.481, 2.209, 21.987], [1.704, 3.64, 15.844], [4.834, 8.07, 23.754], [7.892, 9.904, 13.992], [8.227, 9.962, 15.639], [7.205, 3.418, 20.449], [4.222, 3.373, 17.068], [1.285, 0.337, 13.975], [2.241, 5.722, 18.97], [5.021, 9.634, 15.214], [2.232, 1.211, 16.718], [10.146, 1.486, 15.623], [0.215, 9.809, 16.974], [6.745, 7.119, 22.469], [4.42, 7.09, 16.173], [2.248, -0.027, 19.498], [2.148, 7.469, 19.415], [9.754, 2.37, 18.432], [1.239, 5.219, 20.581], [8.177, 6.858, 20.382]]}, "run_times": ["melt and quench of 2 cells with the learned potential PET-MAD, 64 runs (192 atoms): 2,609 to 7,186 s each on 4 vCPUs (AMD EPYC, Intel Xeon).", "r²SCAN relaxation, 127 runs (192 atoms): 134 to 1,825 s each on 16 vCPUs (AMD EPYC, Intel Xeon).", "HSE06 single point, 4 runs (192 atoms): 673 to 874 s each on 16 vCPUs (AMD EPYC)."]}